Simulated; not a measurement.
{"formula": "Ca5Si3", "space_group": "I4/mcm", "property": "electric field gradients and quadrupole couplings", "method": {"name": "r²SCAN", "program": "dft", "known_error": "In our tests on 74 crystals, 83 quadrupole couplings of various elements lay typically 10% from the measured ones, and within 25% four times in five, though small ones can be far off."}, "notes": ["The gradients are for atoms at rest. Vzz is the tensor's principal value of largest size. A coupling is the size of eQVzz/h, for the isotope's tabulated quadrupole moment Q (Stone, IAEA, INDC(NDS)-0833, 2021). A site's number counts its element's sites in the structure's order."], "caution": "Some of these results are doubtful; see the notes after them.", "values": {"sites": {"Ca1": {"Vzz_1e21_V_per_m2": 4.63, "asymmetry": 0.0, "Vzz_axis": "along c", "isotope": "43Ca", "quadrupole_coupling_size_MHz": 4.56, "highest_NQR_line_MHz": 0.978}, "Ca2": {"Vzz_1e21_V_per_m2": 1.81, "asymmetry": 0.23, "Vzz_axis": "towards a neighbouring Si", "isotope": "43Ca", "quadrupole_coupling_size_MHz": 1.78, "highest_NQR_line_MHz": 0.38}, "Si1": {"Vzz_1e21_V_per_m2": -0.51, "asymmetry": 0.0}, "Si2": {"Vzz_1e21_V_per_m2": 3.03, "asymmetry": 0.42}}}, "structure": {"cell": {"a": 7.644, "c": 14.761}, "sites": [["Ca", "4c", 0, 0, 0], ["Ca", "16l", 0.181, 0.681, 0.1391], ["Si", "4a", 0, 0, 0.25], ["Si", "8h", 0.3878, 0.8878, 0]], "relaxed_in": "r²SCAN", "starting_structure": "a measured one from the Crystallography Open Database"}, "ground_state": {"method": "r²SCAN", "program": "dft", "energy_above_hull_meV_per_atom": 0, "magnetic_order": "none"}, "notes_on_the_results": {"notes": ["At Si1 and Si2, a coarser mesh of k-points may change the gradient by up to a quarter, or by 0.04 × 10²¹ V/m² where it is small."]}, "run_times": {"this_property": ["r²SCAN single point with electric field gradients (16 atoms, 432 k-points): 8 s on 16 vCPUs (AMD EPYC).", "r²SCAN single point with electric field gradients (16 atoms, 200 k-points): 12 s on 4 vCPUs (AMD EPYC).", "Together these used 2.9 vCPU-minutes."]}}